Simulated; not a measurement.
{"formula": "Zr8C4N3", "space_group": "C2/m", "property": "relaxed structure and formation energy", "method": {"name": "r²SCAN", "program": "dft", "known_error": "On compounds other than oxides and halides in our tests, it missed measured formation enthalpies by 0.06 eV per atom and volumes by 1.6% on average. Its competing phases and elements may have used one too. Put on one zero, their energies agreed within 0.13 meV per atom in nine of ten, but about one magnetic run in fifty ended in another state."}, "notes": ["A learned potential took the relaxation's first steps, and DFT finished it. No distortion of lower symmetry was looked for, except any that an order of spins or orbitals brings, so the crystal may be unstable against one.", "The hull is built from a list of measured and predicted phases of these elements, in the same method. Most of those were relaxed by a learned potential and then loosely by DFT, which in a few left the potential's cell as it was.", "In our tests the cohesive energies of 22 transition metals missed by 0.4 eV per atom on average, and a compound carries its elements' errors in proportion.", "The states at the Fermi level are averaged over about 0.1 eV.", "A label such as Zr1 counts that element's sites, in the structure's order.", "The formation energy is relative to ω-Zr (lower in r²SCAN than its usual form), graphite and N₂ molecules.", "Our list of phases has no other structure of this formula, so none was compared."], "structure": {"cell": {"a": 9.308, "b": 9.318, "c": 6.583, "beta": 134.91}, "sites": [["Zr", "4g", 0, 0.2438, 0], ["Zr", "4h", 0, 0.2519, 0.5], ["Zr", "4i", 0.2431, 0, 0.486], ["Zr", "4i", 0.244, 0, 0.9989], ["C", "2a", 0, 0, 0], ["C", "2d", 0, 0.5, 0.5], ["C", "4e", 0.25, 0.25, 0], ["N", "2c", 0, 0, 0.5], ["N", "4f", 0.25, 0.25, 0.5]], "relaxed_in": "r²SCAN", "before_relaxation": {"source": "a calculated one from the Alexandria database", "space_group": "C2/m", "cell": {"a": 9.347, "b": 9.359, "c": 6.614, "beta": 134.92}, "sites": [["Zr", "4g", 0, 0.244, 0], ["Zr", "4h", 0, 0.2517, 0.5], ["Zr", "4i", 0.2432, 0, 0.4857], ["Zr", "4i", 0.2444, 0, 0.9991], ["C", "2a", 0, 0, 0], ["C", "2d", 0, 0.5, 0.5], ["C", "4e", 0.25, 0.25, 0], ["N", "2c", 0, 0, 0.5], ["N", "4f", 0.25, 0.25, 0.5]]}}, "values": {"formation_energy_eV_per_atom": -1.384, "energy_above_hull_meV_per_atom": 21, "cohesive_energy_eV_per_atom": 7.41, "band_gap_eV": 0.0, "states_at_fermi_level_per_eV_per_atom": 0.24, "unenhanced_sommerfeld_coefficient_mJ_per_K2_per_mol_of_atoms": 0.57, "density_g_per_cm3": 6.73, "volume_Å3_per_atom": 13.48, "magnetic_order": "none", "dimensions_of_bonding": 3, "is_polar": false, "nearest_neighbours_Å": {"Zr–C": 2.27, "Zr–N": 2.33}, "neighbours": {"Zr1": "3 C (1 at 2.27 and 2 at 2.33 Å), 2 N at 2.33 Å and 12 Zr at 3.21 to 3.38 Å", "Zr2": "3 C (1 at 2.31 and 2 at 2.33 Å), 3 N (2 at 2.33 and 1 at 2.35 Å) and 12 Zr at 3.28 to 3.31 Å [ZrC₃N₃ octahedron]", "Zr3": "2 C at 2.27 and 2.33 Å, 3 N at 2.33 Å and 12 Zr at 3.21 to 3.38 Å", "Zr4": "4 C (1 at 2.28, 2 at 2.33 and 1 at 2.34 Å), 1 N at 2.33 Å and 12 Zr at 3.21 to 3.38 Å", "C1": "6 Zr (4 at 2.27 and 2 at 2.28 Å)", "C2 and C3": "6 Zr at 2.31 to 2.34 Å", "N1 and N2": "6 Zr at 2.33 to 2.35 Å"}, "lowest_mixture_of_other_formulas": [{"formula": "Zr6C3N2", "space_group": "C2/m", "share_of_atoms": 0.733, "formation_energy_eV_per_atom": -1.358, "structure_is_by_analogy": true}, {"formula": "Zr2CN", "space_group": "I4_1/amd", "share_of_atoms": 0.267, "formation_energy_eV_per_atom": -1.534, "structure_is_from": "our own calculations"}], "energy_above_that_mixture_meV_per_atom": 21}, "notes_on_the_results": {"notes": ["The relaxed crystal is itself among the listed phases, one from Alexandria.", "No lower state came from starting with parallel spins."]}, "run_times": {"relaxation_and_ground_state": ["The learned potential PET-MAD, first guess at the structure, which DFT may not use (15 atoms): 10 s on 4 vCPUs (Intel Xeon).", "r²SCAN single point, 5 runs (15 atoms): from 15 s (48 k-points, spin-polarised) to 30 s (432 k-points) on 4 vCPUs, summing to 1.7 min.", "r²SCAN relaxation (15 atoms, 192 k-points, 4 steps): 25 s on 4 vCPUs (Intel Xeon 6975P-C).", "r²SCAN single point with band energies (15 atoms, 6×6×6 k-mesh, bands at 282 k-points): 14 s on 16 vCPUs (AMD EPYC).", "Together these used 13 vCPU-minutes."]}}